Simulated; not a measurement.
{"formula": "CaPbMnCl6", "space_group": "P-31c", "property": "effective masses", "method": {"name": "r²SCAN+U+rVV10 without spin–orbit coupling or phonons, as the bare bands' conductivity masses, averaged over each edge's carriers at 300 K", "program": "The DFT code and BoltzTraP2 26.3.1", "known_error": "We have no test on magnets, whose masses depend strongly on the functional and the U."}, "notes": ["A carrier's mass is the harmonic mean over directions.", "The distance to the next band is the least at one k-point, among the states within 0.1 eV of the edge.", "Spin–orbit coupling on its heavy atoms can change the masses markedly.", "The moments are held in their order, which a real crystal may have lost at 300 K. Another order, even of nearly the same energy, can halve or double a heavy mass.", "These masses can depend strongly on the U, and with the same U two codes differed by a quarter in one of our tests. Real carriers in such a crystal may hop as small polarons, which are left out.", "Coordinates of k are in the reciprocal axes of the conventional cell.", "The remaining notes are on the crystal's structure and ground state.", "In our tests on five chlorides and bromides, the gap in r²SCAN with a U was up to 1.5 eV too narrow.", "With spin–orbit coupling a gap in r²SCAN+U+rVV10 is usually too narrow, so it needn't be nearer the real one than the gap without.", "r²SCAN+U+rVV10 can choose the wrong magnetic order, or give one to a crystal that really has none."], "structure": {"cell": {"a": 6.768, "c": 12.244}, "sites": [["Ca", "2c", "1/3", "2/3", 0.25], ["Pb", "2b", 0, 0, 0], ["Mn", "2d", "2/3", "1/3", 0.25], ["Cl", "12i", 0.0201, 0.3663, 0.6305]], "relaxed_in": "r²SCAN+U+rVV10 (U = 1.7 eV on Mn)", "starting_structure": "a calculated one from the Alexandria database"}, "values": {"electron_mass_mₑ": 1.1, "electron_masses_by_direction_mₑ": {"in the ab plane": 1.2, "along c": 0.9}, "electron_density_of_states_mass_mₑ": 1.5, "effective_density_of_conduction_states_at_300_K_per_cm3": 4.6e+19, "conduction_bottom_at": "near k = (0.33, 0.33, 0.47)", "distance_to_the_next_conduction_band_of_its_spin_eV": 0.15, "hole_mass_mₑ": 3.0, "hole_masses_by_direction_mₑ": {"in the ab plane": 2.2, "along c": 8.9}, "hole_density_of_states_mass_mₑ": 3.8, "effective_density_of_valence_states_at_300_K_per_cm3": 1.9e+20, "valence_top_at": "near k = (0.33, 0.33, 0.47)", "distance_to_the_next_valence_band_of_its_spin_eV": 0.24}, "ground_state": {"method": "r²SCAN+U+rVV10", "program": "dft", "energy_above_hull_meV_per_atom": 30, "magnetic_order": "antiferromagnetic"}, "run_times": {"this_property": ["r²SCAN+U+rVV10 single point with band energies, 6 runs (18 atoms, 108 k-points, spin-polarised): from 29 s (bands at 24 k-points) to 2.6 min (bands at 320 k-points) on 16 vCPUs (Intel Xeon), summing to 9.4 min.", "BoltzTraP2, band interpolation and Boltzmann transport (18 atoms, 14 bands, 157 irreducible k-points): 6 s on 4 vCPUs (AMD EPYC).", "Together these used 2.5 vCPU-hours."]}}